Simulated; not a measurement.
{"formula": "Cs3Cu2I5", "space_group": "Pnma", "property": "a calculation that gave no result", "of": "relaxed structure and ground state", "method": {"name": "r²SCAN", "program": "ABINIT 10.8.3", "in_general": "The crystal is relaxed with density functional theory in ABINIT, a plane-wave PAW code, using r²SCAN, a meta-GGA functional, with spin. DFT starts from a learned potential's guess (PET-MAD or PET-OMat) where that lies near the starting structure, and from the starting structure too where the guess goes far. A few collinear magnetic orders are tried wherever a moment survives, and the relaxation keeps the starting symmetry unless such an order lowers it. All this is at 0 K, for perfectly ordered crystals, without zero-point energy, spin–orbit coupling, a Hubbard U or long-range dispersion forces. ABINIT's PAW files are the JTH set, which was made with PBE."}, "notes": ["Its times may leave out other runs that it had begun."], "structure": {"relaxed_in": null, "starting_structure": "a measured one from the Crystallography Open Database", "before_relaxation": {"space_group": "Pnma", "cell": {"a": 10.174, "b": 11.653, "c": 14.362}, "sites": [["Cs", "4c", 0.0948, 0.25, 0.0506], ["Cs", "8d", 0.0524, 0.5103, 0.3217], ["Cu", "4c", 0.2125, 0.25, 0.4527], ["Cu", "4c", 0.2409, 0.25, 0.6299], ["I", "4c", 0.1574, 0.25, 0.7931], ["I", "4c", 0.3012, 0.25, 0.2837], ["I", "4c", 0.4682, 0.25, 0.0108], ["I", "8d", 0.1918, 0.5609, 0.0516]]}}, "notes_on_the_results": {"notes": ["Our own script stopped ABINIT's run of band energies, because its log had been silent for 30 minutes. But ABINIT logs only the first k-point of such a run, so it was probably still working. That is listed as an error, though the stop was ours."]}, "run_times": {"this_calculation": ["The learned potential PET-MAD, first guess at the structure, which DFT may not use (40 atoms): 18 s on 4 vCPUs (AMD EPYC).", "ABINIT, r²SCAN single point (40 atoms, 4 k-points, spin-polarised, light settings): 35 min on 16 vCPUs (AMD EPYC).", "The learned potential PET-OMat, finite-difference Hessian to precondition DFT's relaxation, 2 runs (40 atoms): 10 to 16 s each on 4 vCPUs (AMD EPYC).", "ABINIT, r²SCAN relaxation, 2 runs (40 atoms): 2.0 h (18 k-points, 3 steps) and 5.3 h (4 k-points, 10 steps) on 16 vCPUs (AMD EPYC).", "ABINIT, r²SCAN single point with band energies, unfinished, 2 runs (40 atoms): 54 min (8 k-points) and 65 min (18 k-points) on 16 vCPUs (AMD EPYC).", "Together these used 157 vCPU-hours."]}}